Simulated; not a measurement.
{"formula": "KSnO(PO4)", "space_group": "Pna2_1", "property": "point defect", "of": {"defect": "interstitial K"}, "method": {"name": "HSE06 supercell at one k-point, with the atoms held where r²SCAN left them after a search in PBEsol, and corrected for its size", "program": "VASP 6.6.1, with our DFT code for the band gap and the permittivities, and pydefect 0.10.1 for the correction"}, "notes": ["Charges from +1 to −1 were calculated, in a supercell of 128 atoms whose images lie 12.6 Å apart. There, at one mean-value k-point, away from Γ, VASP relaxed six defect structures with PBEsol, and then, with r²SCAN, the best at each charge that the defect held. A relaxation stops, often at its first step in the second functional, once it is predicted to gain under 4 meV more in the first or 8 meV in the second, and that gain is counted. One that runs out of steps may have up to 50 meV left. The size correction (after Kumagai and Oba) uses a static permittivity of 6.8 to 8.5 by axis.", "Only its likeliest places were calculated, so a lower one may have been missed. Only the nearest neighbours are listed, so longer bonds may be left out.", "The remaining notes are on the crystal's structure and ground state.", "The gap in r²SCAN is typically 20 to 30% too narrow, by our tests."], "caution": "Some of these results are doubtful; see the notes after them.", "values": {"host_band_gap_eV": 5.18, "stable_charges": [1, 0], "further_charges_may_be_stable": true, "transition_levels": [{"charges": "+1/0", "above_valence_band_eV": null, "below_conduction_band_eV": null}]}, "structure": {"cell": {"a": 13.192, "b": 6.553, "c": 10.789}, "sites": [["K", "4a", 0.1099, 0.1955, 0], ["K", "4a", 0.1271, 0.7757, 0.2575], ["Sn", "4a", 0.1271, 0.4978, 0.5536], ["Sn", "4a", 0.2482, 0.7548, 0.8029], ["P", "4a", 0.0009, 0.6575, 0.8035], ["P", "4a", 0.1762, 0.0012, 0.5508], ["O", "4a", 0.0133, 0.4884, 0.4151], ["O", "4a", 0.0135, 0.5212, 0.6868], ["O", "4a", 0.0923, 0.206, 0.2823], ["O", "4a", 0.0924, 0.7971, 0.8254], ["O", "4a", 0.1059, 0.8164, 0.529], ["O", "4a", 0.1073, 0.1859, 0.5739], ["O", "4a", 0.2282, 0.4847, 0.4168], ["O", "4a", 0.2357, 0.5352, 0.6781], ["O", "4a", 0.245, 0.0276, 0.4364], ["O", "4a", 0.2495, 0.9685, 0.6598]], "relaxed_in": "r²SCAN", "starting_structure": "a calculated one from the Materials Project"}, "ground_state": {"method": "r²SCAN", "program": "our DFT code", "energy_above_hull_meV_per_atom": 0, "magnetic_order": "none"}, "notes_on_the_results": {"notes": ["VASP then ran HSE06 on two of the defect's structures and on the perfect cell, with the atoms held. Those are the states that were stable in r²SCAN or might become so, and the hybrid hasn't tested any other charge. The valence-band top is the perfect cell's highest level, moved by r²SCAN's step from its k-point to the true top, and the gap of 5.2 eV is HSE06's by our DFT code. These values leave out spin–orbit coupling, which hardly changes the ground state's gap.", "As the Fermi level rises through the gap, the defect's charge goes from +1 to 0. (+1/0) isn't settled: at a charge of 0, the study in r²SCAN, with self-interaction taken out, traps its electron, and the hybrid binds it less than that study does, and by under 0.6 eV if at all, on a structure from that study. It isn't known whether the defect can turn negative.", "Counting from the valence-band top, the study from r²SCAN's energies, in the same gap, has (+1/0) at 4.28 eV. That study's energy at a charge of 0 isn't plain r²SCAN's, whose self-interaction tends to spread a carrier. The trapped electron's energy is taken from its orbital, as calculated in the same structure without that carrier. Not all of that study's levels are settled.", "At a charge of +1, it has 8 O at 2.64 to 2.98 Å and 1 K at 3.05 Å, and one K atom has moved 1.4 Å away from it.", "With self-interaction taken out, the study in r²SCAN traps an electron 0.91 eV from the conduction-band bottom, at a charge of 0. Methods can differ by half an eV or more on such a carrier, even on one structure.", "These further numbers aren't settled. A state at a charge of 0 isn't counted, since a carrier is bound less than in r²SCAN with its self-interaction taken out. If it is counted, then by HSE06's own states, at +1 and 0, (+1/0) lies 0.12 eV below the conduction-band bottom.", "No starting structure put a second electron into the first one's distortion, so a state with two may lie lower than any here, which would deepen its level or add one.", "HSE06 often makes so wide a gap too narrow, by a few tenths of an eV or, in the widest, by over 2 eV, so levels may lie further from one edge or both than is given, and one just inside the true gap may be missed."], "on_the_method": {"known_error": "This sort of defect wasn't checked systematically, but donors' levels deeper than 0.1 eV were 0.3 eV from measured ones on average, and anion vacancies' 0.5 eV."}}, "run_times": {"this_property": ["Our DFT code, r²SCAN single point (64 atoms, 12 k-points): 13 s on 16 vCPUs (Intel Xeon).", "Our DFT code, HSE06 single point (64 atoms, 8 k-points): 2.7 min on 32 vCPUs (Intel Xeon).", "Our DFT code, r²SCAN single point with band energies (64 atoms, 45 k-points, bands at 4 k-points): 51 s on 16 vCPUs (Intel Xeon).", "Our DFT code, r²SCAN DFPT Γ-point phonons, permittivity and Born charges with their ground state (64 atoms, 12 k-points, further k-points of its own for the field's response): 6.8 min on 16 vCPUs (AMD EPYC).", "pydefect, finite-size charge corrections, 15 runs: 2 to 5 s each on 4 vCPUs, summing to 49 s.", "Its runs, timed or not, include those on the perfect crystal, and the semilocal search for the defect's structures."]}}